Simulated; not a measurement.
{"formula": "CuRhO2", "space_group": "R-3m", "property": "point defect", "of": {"defect": "Cu vacancy"}, "method": {"name": "HSE06 supercell at one k-point, with the atoms held where r²SCAN left them after a search in PBEsol, and corrected for its size", "program": "VASP 6.6.1, with our DFT code for the band gap and the permittivities, and pydefect 0.10.1 for the correction"}, "notes": ["Charges from +1 to −1 were calculated, in a supercell of 72 atoms whose images lie 9.6 Å apart. There, at one mean-value k-point, away from Γ, VASP relaxed nine defect structures with PBEsol, and then, with r²SCAN, the best at each charge that the defect held. A relaxation stops, often at its first step in the second functional, once it is predicted to gain under 4 meV more in the first or 8 meV in the second, and that gain is counted. One that runs out of steps may have up to 50 meV left. The size correction (after Kumagai and Oba) uses a static permittivity of 9.2 to 12.3 by axis.", "This method has missed carriers that trap themselves on low-spin Co in its oxides, so it may miss one on Rh here, and a level near a band edge may in truth be deeper.", "The remaining notes are on the crystal's structure and ground state.", "r²SCAN puts Cu's and Ag's filled d levels too high, so such a compound's gap is typically 0.8 to 1.5 eV too narrow, and can close."], "caution": "Some of these results are doubtful; see the notes after them.", "values": {"host_band_gap_eV": 2.25, "stable_charges": [0, -1], "transition_levels": [{"charges": "0/-1", "above_valence_band_eV": null, "below_conduction_band_eV": null}]}, "structure": {"cell": {"a": 3.085, "c": 17.024}, "sites": [["Cu", "3a", 0, 0, 0], ["Rh", "3b", 0, 0, 0.5], ["O", "6c", 0, 0, 0.1072]], "relaxed_in": "r²SCAN", "starting_structure": "a measured one from the Crystallography Open Database"}, "ground_state": {"method": "r²SCAN", "program": "our DFT code", "energy_above_hull_meV_per_atom": 0, "magnetic_order": "none"}, "notes_on_the_results": {"notes": ["VASP then ran HSE06 on three of the defect's structures and on the perfect cell, with the atoms held. Those are the states that were stable in r²SCAN or might become so, and the hybrid hasn't tested any other charge. The valence-band top is the perfect cell's highest level, moved by r²SCAN's step from its k-point to the true top, and the gap of 2.3 eV is HSE06's by our DFT code.", "A carrier is widely spread in the hybrid. In so small a cell its exchange with itself and the size correction then make its level too deep, so that isn't settled. In our tests such acceptors came out 0.15 to 0.35 eV deeper than measured.", "As the Fermi level rises through the gap, the defect's charge goes from 0 to −1. (0/−1) isn't settled, and came out 0.27 eV above the valence-band top and 1.98 eV below the conduction-band bottom. No positive state was found to be stable in the gap (though the crossing (+1/0) lies only 0.04 eV inside the valence band).", "Counting from the valence-band top, the study from r²SCAN's energies, in the same gap, has (+1/−1) at 0.31 eV. Not all of that study's levels are settled.", "At a charge of −1, its 2 nearest O (at first 1.83 Å away) move by under 0.05 Å on average. At a charge of 0, with one unpaired electron and 58% of the atoms' spin on three Cu, its 2 nearest O (at first 1.83 Å away) move about 0.05 Å outwards.", "At a charge of 0, HSE06 leaves a force of 0.8 eV/Å, net of any in the perfect cell, on an atom, so that state might gain up to some tenths of an eV by relaxing. At a charge of 0 a carrier has a wide orbital, which in so small a cell gains up to 0.16 eV too much by exchange with itself, so it may be bound that much less."], "on_the_method": {"known_error": "This sort of defect wasn't checked systematically, but donors' levels deeper than 0.1 eV were 0.3 eV from measured ones on average, and anion vacancies' 0.5 eV."}}, "run_times": {"this_property": ["Our DFT code, r²SCAN single point (4 atoms, 256 k-points): 4 s on 4 vCPUs (AMD EPYC).", "Our DFT code, HSE06 single point with band energies (4 atoms, 432 k-points, bands at 4 k-points): 44 s on 16 vCPUs (AMD EPYC).", "Our DFT code, r²SCAN single point with band energies (4 atoms, 400 k-points, bands at 4 k-points): 6 s on 4 vCPUs (AMD EPYC).", "Our DFT code, r²SCAN DFPT Γ-point phonons, permittivity and Born charges with their ground state (4 atoms, 500 k-points, further k-points of its own for the field's response): 29 s on 4 vCPUs (Intel Xeon Platinum 8488C).", "pydefect, finite-size charge corrections, 15 runs: 2 to 3 s each on 4 vCPUs (AMD EPYC), summing to 34 s.", "Its runs, timed or not, include those on the perfect crystal, and the semilocal search for the defect's structures."]}}